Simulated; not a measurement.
{"series": "Films of Co2Si (space group Pnma) with diffuse faces", "what_changes": "the face and the current's direction", "about": "These values are gathered from the members' own records, and the series may have further members that aren't given here. A pair of members is compared in the methods that have both. The methods disagree on it if two put it in opposite orders, each by more than any stated margin, and it's otherwise too close to tell if one is within that margin. Signs are counted likewise. A percentage is null where the mean size is within the margin. Agreement between methods doesn't show that they're right.", "quantities": [{"quantity": "the resistivity at 10 nm and 295 K, in µΩ cm", "methods_and_checks": ["Plane-wave PAW DFT, on perfect crystals, each at its functional's own 0 K lattice. Each film or square line is a flawless single crystal at 295 K, with the bulk's bands, and with walls that are assumed to scatter every electron diffusely. Grain boundaries, liners, surface states and confinement are left out, so the narrowest widths only show that model's limit. It's solved in the relaxation-time approximation, in which each state takes the transport time of the nearest patch of the Fermi surface in the bulk's full Boltzmann solution for scattering by phonons. A mean is over 192 evenly spread orientations, as for long grains in series. This model passed its lab check on elemental metals' films. With diffuse faces the main method differed from 16 measured rises in resistivity of thin single-crystal films, of 6 elemental metals and nearly all from one laboratory, by 39% on average (12 too low), where our limit for passing is 50%, and gave about half of the one magnet's. It differed from 12 less certain values by a factor of 1.5 on average. An earlier study of this model missed a stricter limit on more films. Lines are unchecked. No compound has a firm check. The indices count a conventional cell whose a, b and c are 4.80, 3.66 and 6.99 Å. Our search can't find a magnetic order that needs a wider cell, or that is lower only once its own lattice has relaxed. In RPBE the program warned that its phonons may be too soft, as its spins are taken to follow them at once. A magnet's two spins are assumed to conduct apart, with no mixing and no scattering by magnons, so its resistivity can be far too low and its paths far too long."], "members": [{"member": "(001), with the current along [010]"}, {"member": "(001), with the current at right angles to [010]"}, {"member": "(100), with the current along [010]"}, {"member": "(100), with the current at right angles to [010]"}, {"member": "(010), with the current along [100]"}, {"member": "(010), with the current at right angles to [100]"}, {"member": "(110), with the current along [1-10]"}, {"member": "(110), with the current at right angles to [1-10]"}, {"member": "(101), with the current along [010]"}, {"member": "(101), with the current at right angles to [010]"}, {"member": "(011), with the current along [100]"}, {"member": "(011), with the current at right angles to [100]"}, {"member": "(111), with the current along [1-10]"}, {"member": "(111), with the current at right angles to [1-10]"}]}]}